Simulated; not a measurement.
{"formula": "Mg14CrCu", "space_group": "P-6m2", "property": "Bader charges", "method": {"name": "r²SCAN, with Bader's analysis of the density", "program": "our DFT code", "known_error": "In our tests on over 100 crystals, our DFT code's and VASP's mean charges of an element differed by 0.01 e in the median, and by about 0.3 e at most, in perchlorates, where our DFT code's match a calculation with all the electrons."}, "notes": ["A Bader charge is not an oxidation state: in a salt it's usually smaller, and in an alloy it also counts how the atoms share the space.", "Our own script averages the atoms' charges, and gives any maximum of the density on a bond between two like atoms of a non-metal or metalloid to those atoms.", "Electrons between the atoms, as in an electride, count as an atom's unless the density has a maximum there.", "The remaining notes are on the crystal's structure and ground state.", "r²SCAN puts the magnetic metals Cr, Fe and Co too low in energy beside many of their compounds, so one that has been made can seem unstable, most of all where that element is among its competing phases.", "r²SCAN can give a metal moments that are too large, or that the real one lacks, and can choose the wrong order."], "caution": "Some of these results are doubtful; see the notes after them.", "values": {"mean_charges_e": {"Mg": null, "Cr": -4.02, "Cu": -2.68}, "mean_basin_volumes_Å3": {"Mg": 12.3, "Cr": 58.6, "Cu": 41.4}, "electrons_outside_the_atoms_per_formula_unit": null}, "structure": {"cell": {"a": 6.242, "c": 9.958}, "sites": [["Mg", "2g", 0, 0, 0.2481], ["Mg", "3j", 0.8321, 0.1679, 0], ["Mg", "3k", 0.8349, 0.1651, 0.5], ["Mg", "6n", 0.4946, 0.5054, 0.2558], ["Cr", "1c", "1/3", "2/3", 0], ["Cu", "1d", "1/3", "2/3", 0.5]], "relaxed_in": "r²SCAN", "starting_structure": "a calculated one from the Alexandria database"}, "ground_state": {"method": "r²SCAN", "program": "our DFT code", "energy_above_hull_meV_per_atom": 71, "magnetic_order": "antiferromagnetic"}, "notes_on_the_results": {"notes": ["The density has maxima away from the nuclei, whose 6.73 electrons per formula unit belong to no atom.", "Some are so faint that a small change of the density could remove them. Mg has +0.96 e with them and about +0.54 without, so its charge is not settled.", "The basins leave out 19% of the cell, where the density is under 0.001 electrons per bohr³ or belongs to no atom.", "The remaining notes are on the crystal's structure and ground state.", "A non-collinear magnetic order, of which none was calculated, is likely to be lower."]}, "run_times": {"this_property": ["Our DFT code, r²SCAN single point with Bader charges (32 atoms, 324 k-points, spin-polarised): 4.9 min on 16 vCPUs (Intel Xeon)."]}}